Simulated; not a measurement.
{"material": "amorphous SiO₂/largely crystalline HfO₂ with an oxide layer of 75% Lu and 25% Ba", "family": "dipole layers between amorphous silica and largely crystalline hafnia", "design": {"dopant": "Lu", "codopant": "Ba", "share": 25}, "added_cations_1e14_per_cm2": {"Ba": 1.81, "Lu": 5.44}, "method": "Learned potentials made this structure. NEP89 quenched the two films, and PET-MAD relaxed them, and then, with every mass set to 25 u, melted the middle of the stack at 5000 K, held it at 3200 K for 4.5 ps, cooled it to 1400 K in 9 ps and then to 100 K, and relaxed it. r²SCAN at 500 eV (PAW, Γ point, dipole correction) then relaxed it for up to 12 steps, towards 0.12 eV/Å. Atoms tagged 0 stayed where the potentials put them, and those tagged 2 moved as one body. The undoped stacks' and crystalline oxides' values were calculated beforehand in the DFT code, with the same PAW files. A threshold shift is the vacuum step of a blank, which is the same stack with a layer of HfO₂, less this stack's.", "check_against_measurements": "This method missed its check: for six elements, differences between mean shifts were 0.32 V off, where 0.25 was allowed and predicting no change gives 0.44. That supports a large change's direction, and not its size. The other quantities are unchecked. No measured shift was compared for Ba. No measured shift was compared for Lu.", "limits": "There is no silicon channel, gate metal or fixed charge, and the layer was put at the interface by hand. The potentials have no explicit long-range electrostatics. PET-MAD's energies favour large dipoles more than r²SCAN's do, so it probably exaggerates differences between layers. The slab's free faces can set its gap. The melt's height is fixed by an assumed volume for each oxide, which the added thickness mostly repeats.", "note": "This is one small glass. Its step scatters from glass to glass by 0.6 to 1.2 V, depending on the layer, so only the mean of many is a prediction. A state's shares are as the DFT code divides it among the atoms, and another division would give other shares.", "zero_of_the_shifts": "The blank only adds HfO₂ to HfO₂, which should shift nothing, yet its vacuum step lies 0.26 ± 0.05 V from that of the stack with no layer, for an unknown cause. So the zero of these shifts is unsure by about that much, and those from the blank were mostly more negative than the measured ones.", "threshold_shift_of_all_cells_V": {"mean": -0.548, "standard_error": 0.073, "cells": 128, "mean_from_the_stack_with_no_layer": -0.284}, "r2SCAN": {"vacuum_step_hafnia_less_silica_eV": -0.933, "slab_gap_eV": 4.25, "highest_filled_state_shares": {"O": 0.96, "Si": 0.0, "Hf": 0.04, "Lu": 0.0, "Ba": 0.0}, "lowest_empty_state_shares": {"O": 0.57, "Si": 0.02, "Hf": 0.25, "Lu": 0.1, "Ba": 0.06}, "threshold_shift_V": -0.418, "largest_force_left_eV_per_angstrom": 0.312, "dopants": {"Ba": {"effective_coordination_number": 5.74, "oxygen_bond_angstrom": 2.773, "share_of_its_oxygens_on_Si": 0.58, "share_of_its_oxygens_on_Hf": 0.58}, "Lu": {"effective_coordination_number": 4.95, "oxygen_bond_angstrom": 2.185, "share_of_its_oxygens_on_Si": 0.57, "share_of_its_oxygens_on_Hf": 0.46}}, "Si_O_Si_bridges": 39, "oxygens_on_one_Si": 18, "O_O_bonds": 0}, "structure_from_the_learned_potentials": {"cell_angstrom": [10.5, 10.5, 29.0], "elements": "O O O O Si O O Si O Si O Si O O O O O Si Si O O Si Si Si O Si O O O Si O O O Si Si O O O Si O Si O O Si O Si O O Si O O O O O Si O O O O O O Si O Si Si O O O Si O O Si O O Hf O O O O O Hf O Hf Hf O O O Hf Hf O Hf Hf O O Hf Hf O O O O O O O O O Hf O O Hf Hf O O O O O O O Hf O O O Hf Hf Hf O Hf Hf O O O Hf O O O Hf O O O Hf O Hf O Hf O Lu O O Lu O O O O Lu O Lu O Lu Ba O Ba O O Lu", "tags": "1110101011001110101010100111111101010000011100000000000110011100111100011122121222121121222221111111221212212122121121211121112222122112211121221111111111111111111", "positions_angstrom": [[4.445, 4.941, 11.711], [7.691, 8.215, 9.794], [8.365, 2.554, 13.866], [5.884, 2.443, 5.57], [6.94, 1.802, 14.014], [0.564, 1.267, 5.485], [6.573, 1.202, 12.53], [8.22, 1.629, 8.37], [8.795, 5.931, 9.282], [4.665, 5.124, 10.15], [4.979, 0.571, 7.336], [3.121, 4.092, 7.753], [5.661, 0.834, 10.0], [0.426, 9.753, 9.516], [3.74, 7.769, 16.13], [8.508, 2.124, 5.331], [8.646, 9.698, 11.741], [9.2, 8.319, 5.948], [1.367, 8.533, 9.085], [8.0, 7.351, 5.342], [2.964, 8.745, 9.505], [5.835, 0.018, 8.589], [7.514, 8.646, 11.351], [1.862, 1.843, 8.848], [3.276, 1.653, 5.702], [4.286, 7.963, 9.034], [8.536, 2.076, 9.877], [3.368, 4.83, 9.179], [2.46, 7.049, 12.178], [4.958, 7.606, 15.054], [1.092, 4.898, 11.144], [0.952, 7.207, 9.953], [7.012, 6.582, 7.618], [1.129, 6.525, 11.411], [3.934, 6.487, 6.24], [4.775, 6.862, 10.138], [9.583, 1.3, 7.567], [5.411, 6.386, 5.546], [4.66, 1.943, 6.52], [0.157, 7.94, 5.298], [6.974, 6.236, 6.017], [10.275, 2.908, 12.258], [2.968, 1.32, 9.918], [9.16, 3.737, 13.136], [1.915, 0.639, 7.756], [9.534, 1.0, 5.964], [1.792, 3.168, 7.885], [2.84, 7.321, 5.381], [8.152, 7.243, 8.579], [7.395, 0.229, 8.182], [2.162, 9.77, 5.495], [4.149, 7.168, 7.682], [7.429, 4.682, 5.699], [3.195, 5.057, 6.465], [1.643, 8.293, 5.878], [4.088, 0.568, 12.166], [6.019, 4.506, 9.625], [9.048, 9.944, 5.696], [7.467, 2.858, 7.612], [8.288, 4.698, 12.202], [1.431, 0.24, 11.997], [5.594, 0.375, 11.556], [4.41, 3.12, 7.609], [1.981, 0.748, 6.11], [2.696, 1.13, 11.542], [0.734, 2.373, 9.998], [5.467, 8.998, 8.771], [7.227, 0.609, 15.095], [7.337, 3.072, 6.004], [9.196, 7.953, 7.55], [1.437, 8.235, 7.475], [1.074, 3.327, 11.357], [7.596, 3.67, 16.548], [6.872, 0.587, 19.114], [2.119, 0.432, 23.274], [0.366, 6.83, 23.698], [7.372, 8.551, 20.064], [2.122, 9.678, 21.69], [8.661, 5.936, 18.179], [5.62, 9.686, 21.686], [9.118, 0.433, 23.272], [5.619, 7.159, 21.887], [9.335, 4.898, 16.342], [5.619, 0.436, 23.27], [0.26, 6.29, 16.516], [0.357, 3.222, 20.099], [5.619, 1.909, 21.88], [0.131, 7.294, 18.229], [7.37, 8.272, 22.17], [7.37, 4.39, 23.643], [5.619, 5.685, 23.275], [0.37, 3.018, 22.172], [3.87, 4.389, 23.646], [3.131, 5.605, 18.532], [7.4, 2.25, 18.017], [0.563, 1.564, 17.577], [9.74, 4.743, 14.294], [5.134, 6.104, 14.438], [2.092, 3.016, 17.968], [9.4, 8.399, 14.554], [0.369, 4.388, 23.643], [9.12, 7.154, 21.877], [2.535, 0.516, 17.662], [7.372, 6.832, 23.697], [5.66, 8.552, 17.991], [7.37, 3.022, 22.169], [2.119, 7.151, 21.884], [8.987, 8.596, 17.614], [3.868, 8.27, 22.174], [9.35, 4.437, 19.562], [7.369, 9.64, 23.645], [0.368, 9.638, 23.64], [3.701, 3.199, 20.051], [2.119, 1.901, 21.882], [3.956, 0.375, 19.72], [3.852, 8.34, 19.925], [3.867, 6.831, 23.702], [7.18, 7.295, 17.244], [9.12, 1.904, 21.882], [8.94, 0.97, 17.664], [9.901, 3.476, 17.718], [2.067, 4.362, 19.567], [3.868, 3.022, 22.172], [8.804, 6.787, 13.645], [5.635, 6.035, 17.372], [2.111, 9.733, 19.447], [2.119, 5.682, 23.275], [5.618, 4.437, 21.688], [3.868, 1.581, 23.698], [3.87, 9.64, 23.647], [3.763, 1.956, 18.52], [7.368, 1.583, 23.695], [9.117, 9.682, 21.687], [6.359, 8.262, 15.594], [5.668, 9.632, 19.666], [9.12, 4.431, 21.686], [0.369, 1.579, 23.701], [0.281, 8.541, 19.969], [3.927, 7.282, 18.075], [7.699, 3.25, 19.7], [9.119, 5.684, 23.269], [0.47, 5.758, 19.482], [0.37, 8.268, 22.169], [2.121, 4.43, 21.691], [8.969, 10.07, 15.846], [5.989, 9.291, 11.553], [7.875, 6.151, 15.558], [5.815, 4.448, 15.789], [10.427, 6.899, 12.463], [5.369, 2.354, 17.403], [0.335, 0.523, 15.896], [5.714, 2.698, 14.541], [7.954, 4.284, 10.112], [7.369, 7.373, 12.377], [8.988, 9.964, 19.487], [2.397, 2.684, 12.015], [4.577, 6.922, 12.36], [1.493, 8.65, 14.066], [1.97, 8.225, 18.054], [4.719, 0.154, 15.553], [4.376, 8.547, 13.854], [0.498, 0.48, 19.247], [10.038, 0.467, 10.897]]}, "structure_after_r2SCAN": {"cell_angstrom": [10.5, 10.5, 29.0], "elements": "O O O O Si O O Si O Si O Si O O O O O Si Si O O Si Si Si O Si O O O Si O O O Si Si O O O Si O Si O O Si O Si O O Si O O O O O Si O O O O O O Si O Si Si O O O Si O O Si O O Hf O O O O O Hf O Hf Hf O O O Hf Hf O Hf Hf O O Hf Hf O O O O O O O O O Hf O O Hf Hf O O O O O O O Hf O O O Hf Hf Hf O Hf Hf O O O Hf O O O Hf O O O Hf O Hf O Hf O Lu O O Lu O O O O Lu O Lu O Lu Ba O Ba O O Lu", "tags": "1110101011001110101010100111111101010000011100000000000110011100111100011122121222121121222221111111221212212122121121211121112222122112211121221111111111111111111", "positions_angstrom": [[4.299, 5.047, 11.742], [7.663, 8.237, 9.758], [8.264, 2.418, 13.934], [5.884, 2.443, 5.57], [6.787, 1.726, 13.943], [0.564, 1.267, 5.485], [6.595, 1.241, 12.392], [8.22, 1.629, 8.37], [8.765, 5.936, 9.312], [4.586, 5.162, 10.191], [4.979, 0.571, 7.336], [3.121, 4.092, 7.753], [5.632, 0.87, 9.958], [0.385, 9.711, 9.505], [3.515, 7.523, 15.986], [8.508, 2.124, 5.331], [8.579, 9.645, 11.766], [9.2, 8.319, 5.948], [1.336, 8.497, 9.092], [8.0, 7.351, 5.342], [2.928, 8.736, 9.522], [5.835, 0.018, 8.589], [7.45, 8.609, 11.323], [1.862, 1.843, 8.848], [3.276, 1.653, 5.702], [4.256, 7.977, 9.024], [8.522, 2.044, 9.882], [3.333, 4.839, 9.178], [2.234, 7.053, 12.298], [4.867, 7.692, 15.052], [1.015, 4.851, 11.166], [0.921, 7.162, 9.95], [7.012, 6.582, 7.618], [0.984, 6.492, 11.431], [3.934, 6.487, 6.24], [4.726, 6.886, 10.138], [9.583, 1.3, 7.567], [5.411, 6.386, 5.546], [4.66, 1.943, 6.52], [0.157, 7.94, 5.298], [6.974, 6.236, 6.017], [10.193, 2.78, 12.218], [2.989, 1.365, 9.906], [9.048, 3.549, 13.094], [1.915, 0.639, 7.756], [9.534, 1.0, 5.964], [1.792, 3.168, 7.885], [2.84, 7.321, 5.381], [8.152, 7.243, 8.579], [7.395, 0.229, 8.182], [2.162, 9.77, 5.495], [4.149, 7.168, 7.682], [7.429, 4.682, 5.699], [3.195, 5.057, 6.465], [1.643, 8.293, 5.878], [4.086, 0.62, 12.14], [5.935, 4.514, 9.686], [9.048, 9.944, 5.696], [7.467, 2.858, 7.612], [8.132, 4.502, 12.183], [1.436, 0.246, 11.959], [5.58, 0.393, 11.494], [4.41, 3.12, 7.609], [1.981, 0.748, 6.11], [2.672, 1.145, 11.506], [0.719, 2.335, 9.983], [5.438, 9.011, 8.781], [6.815, 0.486, 14.978], [7.337, 3.072, 6.004], [9.196, 7.953, 7.55], [1.437, 8.235, 7.475], [1.003, 3.281, 11.349], [7.159, 3.347, 16.522], [6.541, 0.106, 19.098], [1.685, -0.141, 23.068], [-0.068, 6.258, 23.492], [6.938, 7.941, 19.769], [1.688, 9.106, 21.484], [8.306, 5.508, 18.071], [5.186, 9.113, 21.48], [8.684, -0.14, 23.066], [5.185, 6.586, 21.681], [8.969, 4.509, 16.217], [5.185, -0.137, 23.065], [-0.087, 5.891, 16.404], [-0.061, 2.667, 19.881], [5.185, 1.336, 21.675], [-0.3, 6.793, 18.159], [6.936, 7.7, 21.964], [6.936, 3.818, 23.437], [5.185, 5.113, 23.069], [-0.064, 2.446, 21.966], [3.436, 3.817, 23.441], [2.708, 5.119, 18.325], [6.888, 1.772, 17.797], [0.096, 1.082, 17.421], [9.631, 4.557, 14.222], [5.032, 6.266, 14.255], [1.676, 2.51, 17.744], [9.11, 8.036, 14.529], [-0.065, 3.816, 23.438], [8.686, 6.581, 21.672], [2.032, -0.007, 17.498], [6.938, 6.26, 23.491], [5.18, 8.089, 17.915], [6.936, 2.45, 21.964], [1.685, 6.579, 21.678], [8.635, 8.172, 17.519], [3.434, 7.698, 21.968], [8.938, 3.891, 19.379], [6.935, 9.068, 23.439], [-0.066, 9.065, 23.435], [3.269, 2.659, 19.844], [1.685, 1.329, 21.677], [3.481, -0.144, 19.578], [3.382, 7.814, 19.744], [3.433, 6.258, 23.496], [6.82, 6.987, 17.415], [8.686, 1.332, 21.677], [8.475, 0.548, 17.505], [9.561, 3.044, 17.499], [1.661, 3.846, 19.35], [3.434, 2.449, 21.966], [8.565, 6.506, 13.516], [5.283, 5.674, 17.188], [1.662, 9.215, 19.26], [1.685, 5.109, 23.07], [5.184, 3.864, 21.482], [3.434, 1.009, 23.492], [3.436, 9.067, 23.441], [3.292, 1.39, 18.334], [6.934, 1.01, 23.49], [8.683, 9.109, 21.481], [6.301, 8.126, 15.732], [5.226, 9.222, 19.499], [8.686, 3.858, 21.48], [-0.065, 1.007, 23.496], [-0.097, 8.027, 19.814], [3.502, 6.822, 17.896], [7.259, 2.752, 19.481], [8.685, 5.112, 23.064], [0.057, 5.225, 19.366], [-0.064, 7.695, 21.963], [1.687, 3.858, 21.485], [8.38, 9.635, 15.717], [5.932, 9.302, 11.516], [7.543, 5.774, 15.398], [5.726, 4.535, 15.41], [10.185, 6.728, 12.378], [4.919, 1.551, 17.242], [-0.149, 0.029, 15.757], [5.534, 2.679, 14.304], [7.89, 4.237, 10.046], [7.231, 7.29, 12.262], [8.54, 9.531, 19.326], [2.338, 2.679, 12.037], [4.359, 7.08, 12.334], [1.191, 8.062, 14.742], [1.534, 7.737, 17.814], [3.99, 0.561, 14.878], [4.361, 8.724, 13.908], [0.039, -0.03, 19.085], [10.027, 0.394, 10.935]]}, "run_times": ["melt and quench of 2 cells with the learned potential PET-MAD, 64 runs (163 atoms): 1,997 to 6,034 s each on 4 vCPUs (AMD EPYC, Intel Xeon).", "r²SCAN relaxation, 128 runs (163 atoms): 150 to 2,032 s each on 16 vCPUs (AMD EPYC, Intel Xeon).", "HSE06 single point, 4 runs (163 atoms): 460 to 1,134 s each on 16 vCPUs (AMD EPYC, Intel Xeon)."]}